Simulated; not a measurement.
{"formula": "Ag2HgSnTe3S", "space_group": "Cm", "property": "Seebeck coefficient against doping and temperature", "of": {"carriers": "electrons"}, "method": {"name": "Boltzmann equation at a constant relaxation time, on r²SCAN's bands with spin–orbit coupling and without rVV10", "program": "The DFT code and BoltzTraP2 26.3.1", "known_error": "In our tests on six undoped semimetals at 300 K, it had the wrong sign in four, and missed the measured coefficients by 9 to 177 μV/K. In later tests with the DFT code on ScAs and WSi₂, whose bands overlap by over 1 eV, it had the right signs, and missed their small coefficients by up to 7 μV/K. In our tests on 18 doped crystals with gaps under 1 eV in r²SCAN, it missed 76 measured coefficients by 24 μV/K in the median, and nine in ten by under 100."}, "notes": ["BoltzTraP2 interpolated the bands from 460 k-points that symmetry leaves distinct, and misses further points near the edges by about 2 meV.", "The undoped values hang on the gap, and the coefficient above all on the assumption that electrons and holes have the same relaxation time.", "Each mass is that of one parabolic band with as many electrons and the same conductivity or Seebeck coefficient. Those are of the electrons alone, and count the undoped crystal's own among them.", "The values without an axis are for grains of all orientations side by side. In so low a symmetry the axes are the conductivity's principal ones, which are found anew at each doping and temperature.", "While one sign of carrier conducts, the coefficient depends on how the relaxation time changes with energy, and not on its length. The second set of values has scattering in proportion to the density of states, which in doped crystals missed measurements by more, nearly always falling short, and sometimes had the wrong sign.", "Doping only moves the Fermi level in the static crystal's bands, which is crude at 10²¹ per cm³. Phonon drag and polarons are left out, and whether the crystal can be so doped or so heated isn't calculated.", "The remaining notes are on the crystal's structure and ground state.", "The ground state's two gaps alone don't show whether spin–orbit coupling has inverted the bands.", "r²SCAN+rVV10 puts Cu's and Ag's filled d levels too high, so such a compound's gap is typically 0.6 to 1.1 eV too narrow, and can close."], "caution": "Some of these results are doubtful; see the notes after them.", "structure": {"cell": {"a": 8.739, "b": 8.94, "c": 7.628, "beta": 124.69}, "sites": [["Ag", "4b", 0, 0.219, 0], ["Hg", "2a", 0.5279, 0, 0.4713], ["Sn", "2a", 0.0243, 0, 0.4622], ["Te", "2a", 0.6351, 0, 0.1879], ["Te", "4b", 0.1214, 0.2446, 0.7298], ["S", "2a", 0.1451, 0, 0.2423]], "relaxed_in": "r²SCAN+rVV10", "starting_structure": "a calculated one from the Open Quantum Materials Database"}, "values": {"net_doping_per_cm3": [1e+18, 1e+19, 1e+20, 1e+21], "seebeck_coefficient_microvolt_per_K": {"300 K": [-246, -126, -56, null], "600 K": [-143, -198, -108, null], "900 K": [-108, -150, -151, null]}, "seebeck_coefficient_with_scattering_by_density_of_states_microvolt_per_K": {"300 K": [-162, -38, -5, null], "600 K": [-146, -100, -23, null], "900 K": [-120, -110, -46, null]}, "seebeck_coefficient_by_axis_microvolt_per_K": {"best conducting": {"300 K": [-252, -122, -58, null], "600 K": [-67, -206, -112, null], "900 K": [-37, -105, -156, null]}, "second": {"300 K": [-234, -127, -60, null], "600 K": [-200, -187, -113, null], "900 K": [-164, -190, -159, null]}, "third": {"300 K": [-253, -131, -51, null], "600 K": [-180, -202, -98, null], "900 K": [-138, -162, -135, null]}}, "conductivity_over_relaxation_time_1e18_per_ohm_m_s": {"300 K": [0.2, 1.6, 11, null], "600 K": [0.7, 1.5, 10, null], "900 K": [2.2, 2.6, 9.7, null]}, "conductivity_over_relaxation_time_by_axis_1e18_per_ohm_m_s": {"best conducting": {"300 K": [0.21, 1.7, 12, null], "600 K": [0.8, 1.6, 11, null], "900 K": [2.5, 2.8, 10, null]}, "second": {"300 K": [0.2, 1.6, 11, null], "600 K": [0.66, 1.5, 11, null], "900 K": [2.1, 2.6, 10, null]}, "third": {"300 K": [0.18, 1.5, 10, null], "600 K": [0.63, 1.4, 9.3, null], "900 K": [2.0, 2.4, 8.5, null]}}, "undoped_seebeck_coefficient_microvolt_per_K": {"300 K": -141, "600 K": -117, "900 K": -102}, "undoped_seebeck_coefficient_with_scattering_by_density_of_states_microvolt_per_K": {"300 K": -248, "600 K": -149, "900 K": -120}, "undoped_seebeck_coefficient_by_axis_microvolt_per_K": {"best conducting": {"300 K": -11, "600 K": -31, "900 K": -28}, "second": {"300 K": -238, "600 K": -185, "900 K": -160}, "third": {"300 K": -230, "600 K": -161, "900 K": -134}}, "undoped_conductivity_over_relaxation_time_1e18_per_ohm_m_s": {"300 K": 0.053, "600 K": 0.65, "900 K": 2.2}, "undoped_conductivity_over_relaxation_time_by_axis_1e18_per_ohm_m_s": {"best conducting": {"300 K": 0.067, "600 K": 0.77, "900 K": 2.5}, "second": {"300 K": 0.049, "600 K": 0.6, "900 K": 2.0}, "third": {"300 K": 0.043, "600 K": 0.58, "900 K": 2.0}}, "undoped_carriers_of_each_sign_per_cm3": {"300 K": 2e+17, "600 K": 3.4e+18, "900 K": 1.4e+19}, "fermi_level_above_the_conduction_band_bottom_eV": {"300 K": [0.0, 0.09, 0.27, null], "600 K": [-0.01, 0.05, 0.25, null], "900 K": [0.01, 0.04, 0.21, null]}, "conductivity_mass_in_electron_masses": {"300 K": [0.15, 0.18, 0.26, null], "600 K": [0.2, 0.21, 0.27, null], "900 K": [0.25, 0.25, 0.3, null]}, "seebeck_mass_in_electron_masses": {"300 K": [0.16, 0.22, 0.41, null], "600 K": [0.25, 0.28, 0.43, null], "900 K": [0.35, 0.36, 0.46, null]}, "highest_power_factor_over_relaxation_time_1e10_W_per_m_K2_s": {"300 K": 3.8, "600 K": 13, "900 K": 26}, "doping_at_that_power_factor_per_cm3": {"300 K": 2e+20, "600 K": 3e+20, "900 K": 3e+20}, "seebeck_coefficient_at_that_power_factor_microvolt_per_K": {"300 K": -47, "600 K": -78, "900 K": -107}, "with_a_coefficient_of_at_least_100_microvolt_per_K": {"highest_power_factor_over_relaxation_time_1e10_W_per_m_K2_s": {"300 K": 2.7, "600 K": 13}, "doping_at_that_power_factor_per_cm3": {"300 K": 2e+19, "600 K": 1e+20}, "seebeck_coefficient_at_that_power_factor_microvolt_per_K": {"300 K": -100, "600 K": -100}}, "gap_of_these_bands_eV": 0.14}, "ground_state": {"method": "r²SCAN+rVV10", "program": "dft", "energy_above_hull_meV_per_atom": 46, "magnetic_order": "none"}, "notes_on_the_results": {"notes": ["The undoped crystal's own electrons and holes change the coefficient by 10 μV/K or more up to 10¹⁸ per cm³ at 300 K, up to 10¹⁹ at 600 K and up to 10¹⁹ at 900 K, and the second set's often at heavier doping and lower temperature too. Those values hang on the gap, and on giving electrons and holes the same relaxation time. r²SCAN usually makes a gap too narrow. HSE06 gives these bands a gap of 0.43 eV.", "The bands have a gap of 0.14 eV, against a gap of 0.23 eV without spin–orbit coupling. A narrow gap or an overlap can change much with the method, and these results with it.", "Within 0.3 eV of their bottom, the conduction bands have minima at a point near k = (0.03, 0, 0) (one valley, in one spin–orbit branch), at the zone-boundary point k = (1, 0, −0.5) (one valley, 0.07 eV higher) and at the zone-boundary point k = (0, 1, 0) (one valley, 0.24 eV higher). Here k is in the reciprocal axes of the conventional cell. Valleys with a barrier of under 15 meV between them count as one. Where the coupling parts the spins, a valley that is named for a point may lie beside it.", "A null Seebeck coefficient at one doping is where the Fermi level would lie over 0.5 eV beyond the gap, which wasn't calculated.", "The highest power factor is sought among the dopings of 10¹⁷ to 10²¹ per cm³ that give the coefficient the carriers' own sign, and leave the Fermi level within 0.5 eV of the gap. At 300 and 600 K its coefficient is under 100 μV/K in size, so the carriers' own conduction of heat would leave a poor thermoelectric."]}, "run_times": {"this_property": ["r²SCAN single point, 2 runs (8 atoms): 10 s (36 k-points) and 34 s (144 k-points) on 4 vCPUs (Intel Xeon).", "r²SCAN single point with band energies (8 atoms, 100 k-points, bands at 147 k-points): 38 s on 16 vCPUs (Intel Xeon).", "r²SCAN single point with band energies, 3 runs (8 atoms, 100 k-points): from 17 s (bands at 15 k-points) to 20 s (bands at 20 k-points) on 4 vCPUs, summing to 56 s.", "r²SCAN+SOC single point with band energies, 2 runs (8 atoms, 75 k-points): 1.9 min (bands at 46 k-points) and 3.0 min (bands at 160 k-points) on 4 vCPUs.", "r²SCAN+SOC single point with band energies (8 atoms, 75 k-points, bands at 222 k-points): 93 s on 16 vCPUs (Intel Xeon).", "r²SCAN+SOC single point with band energies (8 atoms, 75 k-points, bands at 64 k-points): 4 s on one H100 GPU.", "BoltzTraP2, band interpolation and Boltzmann transport (8 atoms, 10 bands, 460 irreducible k-points): 14 s on 4 vCPUs (AMD EPYC).", "BoltzTraP2, band interpolation and search for valleys (8 atoms, 10 bands, 460 irreducible k-points): 11 s on 4 vCPUs (AMD EPYC).", "Together these used 63 vCPU-minutes and 4 s of an H100."]}}